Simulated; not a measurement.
{"formula": "ThPu2O6", "space_group": "P-3m1", "property": "magnetic ground state among collinear orders", "method": {"name": "r²SCAN+U (U = 1 eV on Pu)", "program": "dft", "known_error": "Our tests don't give its error for the magnetic order of a compound of Np or Pu, and it can choose the wrong order, or give one to a crystal that really has none."}, "notes": ["The moments are spins alone, and a site's is that within a sphere whose radius is about 0.4 of its atom's shortest bond.", "The values with spin–orbit coupling rest on a further run, with no atom moved and the spins started along c. All the others leave it out. A small change in an actinide's spin doesn't show that the coupling matters little.", "The moments on plutonium are the spins alone, without the orbital moment, which opposes the spin and is usually as large or larger. The real moments on plutonium, and their order, may be quite different, or they may vanish."], "caution": "Some of these results are doubtful; see the notes after them.", "structure": {"cell": {"a": 3.865, "c": 9.524}, "sites": [["Th", "1a", 0, 0, 0], ["Pu", "2d", "1/3", "2/3", 0.3372], ["O", "2c", 0, 0, 0.2585], ["O", "2d", "1/3", "2/3", 0.0876], ["O", "2d", "1/3", "2/3", 0.5849]], "relaxed_in": "r²SCAN+U (U = 1 eV on Pu)", "starting_structure": "a guess, made by putting other elements into another crystal's structure, and relaxing or resizing it with learned potentials"}, "values": {"magnetic_order": "antiferromagnetic", "kind_of_order_is_decided_in_this_method": true, "net_moment_μB_per_formula_unit": 0.0, "site_moments_μB": {"Pu": [3.67, -3.67]}, "with_spin_orbit": {"sizes_of_spin_moments_μB": {"Pu": 3.51}}, "without_it_on_the_same_k_points": {"sizes_of_spin_moments_μB": {"Pu": 3.67}}, "list_of_orders": [{"order": "the ground state's order (spins opposed in all of the Pu–Pu pairs at 3.83 Å, none at 3.86 Å and all at 6.80 Å)", "energy_meV_per_magnetic_atom": -9.4}, {"order": "spins opposed in all of the Pu–Pu pairs at 3.83 Å, none at 3.86 Å and none at 6.80 Å", "energy_meV_per_magnetic_atom": -9.3}, {"order": "spins opposed in none of the Pu–Pu pairs at 3.83 Å, none at 3.86 Å and all at 6.80 Å", "energy_meV_per_magnetic_atom": -0.1}, {"order": "parallel spins", "energy_meV_per_magnetic_atom": 0}]}, "ground_state": {"method": "r²SCAN+U", "program": "dft", "energy_above_hull_meV_per_atom": 10}, "notes_on_the_results": {"notes": ["By their coarse meshes of k-points, the list's energies can be several meV off.", "Spins are opposed in all of the Pu–Pu pairs at 3.82 Å and in none at 3.86 Å. The spins form alternating (001) layers, 3.1 to 6.4 Å apart.", "This is the lowest state found from eight collinear starts. The list's distances and energies, per Pu, are from rougher runs with fewer k-points, on the structure relaxed from parallel spins. With the two compared states relaxed and with the full k-points, this state lies 9.6 meV per Pu below parallel spins. The list leaves out further states, from +2.0 up.", "The electrons with a U may settle in several states, and this is the lowest that a search found in this cell."]}}